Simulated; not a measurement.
{"formula": "Li3MnTi2S6", "space_group": "C2/m", "property": "magnetocrystalline anisotropy and orbital moments", "method": {"name": "r²SCAN with spin–orbit coupling, by second variation with a local stand-in for r²SCAN's exchange–correlation kernel in the spins' response", "program": "dft", "known_error": "Our tests hardly cover such a crystal, and so don't give its error."}, "notes": ["Orbital moments are means over a site's atoms, within atomic spheres, in second variation, and positive where parallel to the atom's spin.", "The finest k-mesh has 360 points, with 215 empty bands and a smearing of 0.05 eV.", "The anisotropy is for 0 K, and includes the dipolar energy. We haven't tested the orbital moments against measurements.", "An element's sites are numbered as they come in the structure.", "The remaining notes are on the crystal's structure and ground state.", "r²SCAN can choose the wrong magnetic order, or give one to a crystal that really has none."], "caution": "Some of these results are doubtful; see the notes after them.", "structure": {"cell": {"a": 6.19, "b": 10.656, "c": 6.373, "beta": 108.6}, "sites": [["Li", "2a", 0, 0, 0], ["Li", "4g", 0, 0.3287, 0], ["Mn", "2d", 0, 0.5, 0.5], ["Ti", "4h", 0, 0.156, 0.5], ["S", "4i", 0.2384, 0, 0.7441], ["S", "8j", 0.2502, 0.3283, 0.7291]], "relaxed_in": "r²SCAN", "starting_structure": "a calculated one from the Alexandria database"}, "values": {"anisotropy_constant_MJ_per_m3": 0.0083, "anisotropy_energy_meV_per_magnetic_atom": 0.01, "easy_axis": "[1 0 0.15]", "hard_axis": "[0.18 0 1]", "direction_is_clear_of_the_known_error": false, "orbital_moments_μB": {"spins along [1 0 0.15]": {"Ti": -0.005}, "spins along b": {"Ti": -0.008}}}, "ground_state": {"method": "r²SCAN", "program": "dft", "energy_above_hull_meV_per_atom": 9, "magnetic_order": "antiferromagnetic"}, "notes_on_the_results": {"notes": ["In the calculated order, spins are parallel out to 6.19 Å, and opposed in all of the Mn–Mn pairs at 6.37 Å and in all at 7.33 Å. The real crystal's pattern can be another.", "These values may be far off, even in sign, since it is an insulator whose Ti has 0 of one spin's d orbitals, and none of the other's, over 80% full.", "Spin–orbit coupling is added to the collinear state by second variation. In r²SCAN the spin moments within atomic spheres are Mn ±4.26, Ti ±0.34, S1 ±0.04, S2 ±0.04 μB. The magnetic atoms are taken to be those of Mn. Without spin–orbit coupling, and on a rough k-mesh, the gap is about 0.3 eV.", "The easiest direction comes out as [1 0 0.15]. Spins along b cost 0.0103 meV per magnetic atom more, and along [0.18 0 1], the hardest, 0.0391. The barrier between the first two is K = 0.0083 MJ/m³, to within about 0.0002 from the k-points and their smearing. K is less than semilocal functionals usually miss by in an insulator, so which direction is easier isn't settled.", "In meV per magnetic atom, the energy along b less that along [1 0 0.15] is made of +0.0148 from spin–orbit coupling in second variation and −0.0045 from the dipolar fields of every atom's moment, an anion's too (without a sample's shape). Half the change in each element's spin–orbit energy is Li +0.0000, Mn +0.0014, Ti +0.0152, S −0.0017. That splits what two elements cause together equally between them, and would add up to the first part if second order were exact.", "The DFT code's own check of how the spins respond is poor here, so second variation may be far off a self-consistent result.", "The remaining notes are on the crystal's structure and ground state.", "Calculated moments can open a gap as narrow as this crystal's in one that is really a metal, as r²SCAN's do in TaSe₂, though a real gap may also be wider."]}, "run_times": {"this_property": ["r²SCAN single point with force-theorem magnetic anisotropy, 2 runs (24 atoms, 45 k-points, spin-polarised): 26 s and 3.9 min (360-point k-mesh for the non-self-consistent bands) on 16 vCPUs.", "pymatgen, Ewald sums of magnetic dipoles: 1 s on 4 vCPUs (AMD EPYC).", "Together these used 69 vCPU-minutes."]}}